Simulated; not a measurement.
{"property": "binding of a point defect to a dislocation", "host": "GaAs", "host_structure": "zinc-blende", "dislocation": "perfect screw dislocation", "burgers_vector": "1/2⟨110⟩, 4.01 Å long", "line": "⟨110⟩", "form": "glide set, reconstructed with a double period, which in r²SCAN lies 0.04 eV/Å above the lowest form found", "defect": "Mg in place of Ga", "series": ["Substitutes for Ga, and its vacancy, at the perfect screw dislocation (glide set) in GaAs, by defect", "Mg in place of Ga at the dislocations of GaAs, by dislocation"], "definition": "The defect's energy in the perfect crystal less that at its best place found at the core, each over the same cell without it, so that a positive value means attraction. The defect is defined by the atoms added and removed, and may take any shape. The main value has the Fermi level at the middle of each method's own gap, and on each side the charge that HSE06 makes stable there, among those found. The cores' own bands keep their filling.", "cell": "A periodic cell of 576 atoms, 16.0 Å long along the line, has two straight dislocations of opposite sign. Each lies 20 Å from the nearest other, and the cell was strained to cancel its mean stress, except along the line. They were begun undissociated, and the cell is too small for widely split partials. One dislocation takes the defect.", "method": "Plane-wave PAW DFT in our DFT code, at 0 K, with no vibrations or spin–orbit coupling. Every run has a cutoff of 330 eV (the middle of its fade, and below the program's default for many elements), with our DFT code's larger frozen core for As, and Gaussian smearing of 0.01 eV. r²SCAN relaxed the structures, at its own lattice. The values in HSE06 and a dielectric-dependent r²SCAN hybrid (8.6% exact exchange, which is 1/ε∞ in r²SCAN) are single points on those. Each supercell's energy follows our DFT code's search for lower electronic states, magnetic ones included. The reference is a perfect supercell of 576 atoms with the same length along the line. Forces are under 0.02 eV/Å, at the k-point (¼, ¼, ¼). Charged cells have Kumagai and Oba's correction, with r²SCAN's static permittivity (a mean of 13.7), and the two cells are aligned by the potential at the atoms farthest from the cores. A charge counts only where our own test finds its carriers bound to the defect, and not spread through the cell or along a core. A carrier that only a hybrid's own relaxation would trap is missed.", "search": "At the core the learned potential PET-MAD made 63 relaxations, from unlike sites and from random leaps. At each charge of the main search another learned potential relaxed 43 starts. DFT relaxed 26 structures: the lowest of those and some sites picked for their strain or bonding, and at other charges its own lowest and some with a bond opened. The perfect crystal was searched likewise, with 3 in DFT.", "known_errors": "This kind of calculation missed its small check against measurements. In Si, r²SCAN binds neutral O 44% and neutral B 90% more strongly than measured, and neutral Au 53% more weakly, though measurements average over sites. A weaker check of sites, mostly against images of nitride alloys, passed with 9 of 10: in eight cases in GaN, AlN and diamond (four from one experiment) r²SCAN puts the solute on the observed side of the core, as its size alone would, and in GaN it picks the dislocation that gathers more Al, but not the one that gathers more Mg. Binding energies in other hosts, and the charge levels, are unchecked. In 15 repeats, a cell with 1.8 times the atoms changed r²SCAN's binding by 0.025 eV (3%) on average, and by up to 0.08 eV (20%) for a charged dopant in GaAs. In 5, a longer line changed it by 0.016 eV (1%) on average. In 29 random cases, two searches from different seeds, one twice as wide and neither with exchanges of atoms, gave main values within 0.05 eV in 25. For a vacancy and an interstitial in SiC they differed by 0.6 and 0.7 eV (19 and 66%). In 6 cases the energy at some charge differed by over 0.1 eV, so the other charges and the levels are less sure. On 67 bindings in 14 semiconductors, r²SCAN in VASP differed by 0.024 eV (2%) on average, and at most by 0.18 eV (43%), for Cu in InP. That leaves out five in which VASP ended in another spin state, and those in which it gave no value. In 58 tests of r²SCAN, PBEsol and RPBE on small cells, these settings gave forces within 0.5% of those at 600 eV with the default cores.", "charge": {"at_the_core": -1, "in_the_perfect_crystal": -1}, "binding_energy_eV": {"r²SCAN": 0.51, "HSE06": 0.54, "dielectric-dependent r²SCAN hybrid": 0.53}, "agreement": "All find attraction. They span 0.03 eV, or 6% of their mean size.", "by_charge": {"+3": {"r²SCAN at the core": "leaves holes in a band", "r²SCAN in the perfect crystal": "not calculated"}, "+1": {"r²SCAN at the core": "4 As at 2.57–2.68 Å, 0.0 μB", "r²SCAN in the perfect crystal": "leaves holes in a band"}, "0": {"r²SCAN at the core": "4 As at 2.57–2.64 Å, 1.0 μB, and metastable, as freeing carriers to a band gains 0.14 eV", "r²SCAN in the perfect crystal": "leaves holes in a band"}, "−1": {"r²SCAN at the core": "4 As at 2.57–2.62 Å, 0.0 μB", "r²SCAN in the perfect crystal": "4 As at 2.54 Å, 0.0 μB", "binding_eV": {"r²SCAN": 0.51, "HSE06": 0.54}}, "−2": {"r²SCAN at the core": "leaves electrons in a band", "r²SCAN in the perfect crystal": "not calculated"}}, "charge_levels": {"about": "Transitions between the charges that count, in eV above the perfect crystal's valence edge, so with no shallow, hydrogen-like ones. HSE06 has only the charges that r²SCAN makes stable, or nearly so, in or near its gap, at the core or in the crystal. The core's are given only within the window in which the clean core stays neutral, as judged by the clean array's bands and by opening a bond to trap two carriers. Here it's narrowed by a deeper trap, which separate runs found by relaxing a guest's charged form without the guest.", "r²SCAN": {"crystal's_gap": 0.96, "in_the_perfect_crystal": "none found", "window": [0.14, 0.79], "at_the_core": {"+1/−1": 0.17}, "binding_eV_with_the_Fermi_level_at_the_window's_ends": [0.58, 0.51]}, "HSE06": {"crystal's_gap": 1.36, "in_the_perfect_crystal": "none found", "window": [0.17, 1.1], "at_the_core": {"+1/−1": 0.43}, "binding_eV_with_the_Fermi_level_at_the_window's_ends": [1.06, 0.54]}}, "by_place": {"about": "r²SCAN's binding at each unlike place that it relaxed, with the charge −1 there and in the perfect crystal.", "columns": ["x from the core's middle (Å)", "y", "the clean site's volume (% over the crystal's)", "nearest atoms", "binding (eV)"], "rows": [[2.7, 0.5, 5.6, "4 As at 2.57–2.62 Å", 0.51], [0.4, -2.7, 5.7, "4 As at 2.57–2.62 Å", 0.51], [-3.0, -2.6, 2.5, "4 As at 2.52–2.65 Å", 0.34], [-3.0, -2.6, 2.4, "4 As at 2.51–2.66 Å", 0.32], [9.8, -9.3, 0.2, "4 As at 2.54 Å", 0.02, "between the dislocations"], [-4.4, 0.6, -3.1, "4 As at 2.51–2.58 Å", -0.08], [-1.1, 0.7, 5.5, "3 As + 1 Ga at 2.52–2.72 Å", -0.1]]}, "structures_in_r²SCAN": {"about": "Of the main states. Atoms are given in Å from the guest, with z along the line, and at the core y normal to {111}. The crystal's nearest neighbours are 2.45 Å apart. A Löwdin charge depends on its basis, and suits only a comparison of the two places.", "clean_core": {"period_ang": 8.02, "in_8.02_ang_of_line": {"rings_of_3_4_5_or_7_atoms": {"5": 4, "7": 8}, "atoms_without_their_four_usual_neighbours": {"As bonded to 1 As and 3 Ga": 2, "Ga bonded to 3 As and 1 Ga": 2}}, "shortest_and_longest_bonds_ang": {"Ga–As": [2.39, 2.62], "As–As": [2.59, 2.59], "Ga–Ga": [2.61, 2.61]}, "least_and_greatest_bond_angle_deg": [91, 127]}, "at_the_core": {"ang_from_the_core's_middle": 2.8, "clean_site's_Voronoi_volume_percent_over_the_crystal's": 5.6, "clean_site's_neighbours": {"As": 4}, "electron's_potential_energy_at_the_clean_site_over_the_far_atoms'_eV": -0.14, "nearest_atoms": "4 As at 2.57–2.62 Å", "ang_off_its_site": 0.09, "host_atoms_that_moved_over_0.3_bonds": 0, "Lowdin_charge_e": 1.44, "moment_added_to_the_cell_muB": 0.0, "charge_correction_eV": 0.05, "atoms": ["Mg 0.00 0.00 0.00", "As 1.19 -0.84 2.11", "As 1.40 -0.99 -1.94", "As -0.10 2.44 0.92", "As -2.16 -0.99 -1.10", "Ga -1.30 3.26 -0.98", "Ga 0.17 -0.07 -3.78", "Ga -3.76 0.12 0.39", "As -0.07 2.35 -3.15", "Ga 1.30 -3.26 1.76", "Ga 2.20 3.24 0.66", "Ga 3.60 -0.06 -1.84", "Ga -2.20 -3.38 -0.74", "Ga 3.48 -0.03 2.22", "Ga 0.20 -0.04 4.23", "As -2.09 -0.99 -3.61", "Ga 1.36 -3.38 -2.30", "As -1.04 -4.02 1.42", "As 3.42 2.39 -1.41"]}, "in_the_perfect_crystal": {"nearest_atoms": "4 As at 2.54 Å", "ang_off_its_site": 0.0, "host_atoms_that_moved_over_0.3_bonds": 0, "Lowdin_charge_e": 1.43, "moment_added_to_the_cell_muB": 0.0, "charge_correction_eV": 0.05, "atoms": ["Mg 0.00 0.00 0.00", "As 1.20 -0.85 2.07", "As 1.20 -0.85 -2.07", "As -2.39 -0.85 0.00", "As 0.00 2.54 0.00", "Ga 0.03 -0.02 -4.01", "Ga 0.03 -0.02 4.01", "Ga -3.49 -0.02 -1.99", "Ga -1.14 3.30 -1.99", "Ga -3.49 -0.02 1.99", "Ga -1.14 3.30 1.99", "Ga -2.35 -3.27 0.00", "Ga 2.30 3.30 0.00", "Ga 3.47 -0.02 -2.03", "Ga 3.47 -0.02 2.03", "Ga 1.18 -3.27 -2.03", "Ga 1.18 -3.27 2.03"]}}, "run_times": ["r²SCAN relaxation of the host alone in the dipole's cell, with a search for lower electronic states, in our DFT code (576 atoms): 50 s on one H100.", "a search of a defect's sites and shapes, with the learned potential PET-MAD, 2 runs (576 atoms): 259 to 307 s each on 16 vCPUs (AMD EPYC).", "r²SCAN relaxation of the defect in the dipole's cell, with a search for lower electronic states, in our DFT code, 18 runs (576 atoms): 43 to 90 s each on one H200.", "relaxations with a learned potential, and not DFT, 8 runs (576 atoms): 4 to 20 s each on one shared H100.", "r²SCAN relaxation of the defect in the dipole's cell, with a search for lower electronic states, in our DFT code, 8 runs (576 atoms): 51 to 142 s each on one H100.", "r²SCAN relaxation of the host after the guest has left, in the dipole's cell, with a search for lower electronic states, in our DFT code (576 atoms): 64 s on one H200.", "HSE06 single point of the defect in the dipole's cell, with a search for lower electronic states, in our DFT code, 2 runs (576 atoms): 100 to 108 s each on one H200.", "HSE06 single point of the host alone in the dipole's cell, with a search for lower electronic states, in our DFT code (576 atoms): 85 s on one H200.", "r²SCAN relaxation of carriers that the clean core traps, in the dipole's cell, with a search for lower electronic states, in our DFT code, 3 runs (576 atoms): 52 to 392 s each on one H200.", "HSE06 single point of carriers that the clean core traps, in the dipole's cell, with a search for lower electronic states, in our DFT code, 2 runs (576 atoms): 87 to 94 s each on one H200.", "r²SCAN relaxation of carriers that the clean core traps, in the dipole's cell, with a search for lower electronic states, in our DFT code (576 atoms): 57 s on one H100.", "dielectric-dependent r²SCAN hybrid single point of the defect in the dipole's cell, with a search for lower electronic states, in our DFT code (576 atoms): 120 s on one H200.", "dielectric-dependent r²SCAN hybrid single point of the host alone in the dipole's cell, with a search for lower electronic states, in our DFT code (576 atoms): 117 s on one H200.", "r²SCAN relaxation of the host alone in the perfect supercell, with a search for lower electronic states, in our DFT code (576 atoms): 41 s on one H100.", "r²SCAN relaxation of the defect in the perfect supercell, with a search for lower electronic states, in our DFT code, 2 runs (576 atoms): 45 to 92 s each on one H200.", "r²SCAN relaxation of the defect in the perfect supercell, with a search for lower electronic states, in our DFT code (576 atoms): 62 s on one H100.", "HSE06 single point of the defect in the perfect supercell, with a search for lower electronic states, in our DFT code (576 atoms): 100 s on one H200.", "HSE06 single point of the host alone in the perfect supercell, with a search for lower electronic states, in our DFT code (576 atoms): 87 s on one H200.", "dielectric-dependent r²SCAN hybrid single point of the defect in the perfect supercell, with a search for lower electronic states, in our DFT code (576 atoms): 122 s on one H200.", "dielectric-dependent r²SCAN hybrid single point of the host alone in the perfect supercell, with a search for lower electronic states, in our DFT code (576 atoms): 114 s on one H200."]}